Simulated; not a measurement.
{"material": "amorphous Sr₀.₆Hf₀.₄O₁.₄ on Si", "family": "amorphous insulators on silicon, germanium and other cubic channels", "design": {"channel": "Si", "host": "Sr", "guest": "Hf", "share": 0.4, "nitrogen": 0}, "what": "one periodic stack of amorphous Sr₀.₆Hf₀.₄O₁.₄ and Si(001), with two interfaces", "formula": "Hf18Sr27O79Si88", "method": "A stack is periodic, with two abrupt interfaces on Si(001), and has no native oxide, interlayer, hydrogen or fixed charge. The insulator has just enough extra anions to take the electrons of the faces' cut bonds. The insulator was melted and quenched between the faces by the learned potential PET-MAD, with every mass set to 25 u, under restraints that keep the channel whole, its back bonds free of anions, the anions apart and the film unpolarised. Then r²SCAN relaxed it for up to about eight steps at one k-point, with the channel's inner planes held, and lined up the two sides by the potentials at their atoms. The insulator's edges are medians over 6 cells of the glass alone, which PET-MAD quenched and r²SCAN relaxed. They are from PBE0 with 1/ε∞ of exact exchange, in one snapshot of PET-MAD's zero-point and 300 K vibrations. The channel's edges are HSE06's at r²SCAN's lattice, with the valence edge raised as spin–orbit coupling raises r²SCAN's. The code is our DFT code, but for the channel's lattice and spin–orbit shift and the glass's ε∞, which are VASP's.", "check_against_measurements": {"summary": "This method failed its check, against internal photoemission from one group on 12 channels and photoemission from seven groups on silicon. Between channels, a change in the insulator's conduction edge over the channel's valence edge was 0.68 eV off (root mean square), where 0.5 was allowed and predicting no change gives 0.70. A change of insulator was 0.69 eV off for electrons, against 0.64, and 0.87 for holes, against 0.92. Without silica, both were about twice as far off as predicting no change. Against internal photoemission, the conduction edges of insulators other than silica lay 0.5 eV too low on silicon, on average, and 0.5 eV too high on germanium. Barriers for holes were 0.7 eV too high on average, and Al₂O₃'s and HfO₂'s on silicon 0.9 to 2.3 eV too high. Nine of the alloy channels weren't compared, SiGe among them. The channel's gap, which the barrier for electrons subtracts, is unchecked, as are the density, the permittivity and the bonds.", "properties": {}}, "caveats": ["The potential feels no long-range field, and it sets where the ions near the interface end up, and so the interface's dipole. Melting eight pairs again in r²SCAN moved their mean barriers by up to 0.7 eV, and the standard errors leave that out.", "A stack has a gap if r²SCAN gives it over 0.3 eV at its one k-point. The others are averaged in, and the mean is unsound if they are the majority.", "By our own rule, a cell is partly crystallised if its cations' strongest Bragg peak is over half a perfect crystal's. Glassy ones have 0.15 to 0.4 of it, and some lie between.", "The hybrid's gaps of these glasses can miss those of real films by about 2 eV either way. Silica's is 9.9 eV against a measured 8.9 (Afanas'ev and Stesmans, 2000)."], "this_stack": {"electron_barrier_ev": 1.685, "hole_barrier_ev": 2.769, "r2scan_gap_at_one_k_point_ev": 1.117}, "mean_of_all_stacks": {"electron_barrier_ev": 1.389, "hole_barrier_ev": 3.064, "percent_with_a_gap": 100.0}, "partly_crystallised": false, "strongest_bragg_peak_of_the_cations": 0.259, "mean_atom_of_the_channel_faces": {"bonds_to_insulator_anions": 2.0, "bonds_to_insulator_cations": 0.0, "bonds_along_the_face": 0.0, "share_with_under_four_bonds": 0.0}, "largest_force_left_ev_angstrom": 0.149, "quench_ps": 13.8, "structure_from_learned_potential": {"lattice_angstrom": [[10.88, 0.0, 0.0], [0.0, 10.88, 0.0], [0.0, 0.0, 33.414]], "sites_fractional": [["Si", 0.0211, 0.0304, 0.4058], ["Si", 0.2324, 0.2327, 0.405], ["Si", 0.9773, 0.4751, 0.4118], ["Si", 0.2765, 0.7659, 0.4073], ["Si", 0.4852, 0.9713, 0.411], ["Si", 0.7755, 0.2623, 0.4106], ["Si", 0.5291, 0.5184, 0.4137], ["Si", 0.7312, 0.7305, 0.408], ["Si", 0.1214, 0.3763, 0.3673], ["Si", 0.3791, 0.1194, 0.3683], ["Si", 0.1278, 0.8753, 0.3681], ["Si", 0.3828, 0.6195, 0.369], ["Si", 0.6289, 0.3728, 0.3705], ["Si", 0.8771, 0.1294, 0.3654], ["Si", 0.6246, 0.8712, 0.3673], ["Si", 0.8747, 0.62, 0.3687], ["Si", 0.0007, 0.253, 0.3247], ["Si", 0.2516, 0.9997, 0.3261], ["Si", 0.9996, 0.7488, 0.3275], ["Si", 0.2509, 0.5007, 0.3273], ["Si", 0.5017, 0.2504, 0.3278], ["Si", 0.7495, 0.9996, 0.3267], ["Si", 0.4997, 0.7482, 0.3259], ["Si", 0.7491, 0.498, 0.3268], ["Si", 0.125, 0.125, 0.2849], ["Si", 0.375, 0.375, 0.2849], ["Si", 0.125, 0.625, 0.2849], ["Si", 0.375, 0.875, 0.2849], ["Si", 0.625, 0.125, 0.2849], ["Si", 0.875, 0.375, 0.2849], ["Si", 0.625, 0.625, 0.2849], ["Si", 0.875, 0.875, 0.2849], ["Si", 0.0, 0.0, 0.2442], ["Si", 0.25, 0.25, 0.2442], ["Si", 0.0, 0.5, 0.2442], ["Si", 0.25, 0.75, 0.2442], ["Si", 0.5, 0.0, 0.2442], ["Si", 0.75, 0.25, 0.2442], ["Si", 0.5, 0.5, 0.2442], ["Si", 0.75, 0.75, 0.2442], ["Si", 0.125, 0.375, 0.2035], ["Si", 0.375, 0.125, 0.2035], ["Si", 0.125, 0.875, 0.2035], ["Si", 0.375, 0.625, 0.2035], ["Si", 0.625, 0.375, 0.2035], ["Si", 0.875, 0.125, 0.2035], ["Si", 0.625, 0.875, 0.2035], ["Si", 0.875, 0.625, 0.2035], ["Si", 0.0, 0.25, 0.1628], ["Si", 0.25, 0.0, 0.1628], ["Si", 0.0, 0.75, 0.1628], ["Si", 0.25, 0.5, 0.1628], ["Si", 0.5, 0.25, 0.1628], ["Si", 0.75, 0.0, 0.1628], ["Si", 0.5, 0.75, 0.1628], ["Si", 0.75, 0.5, 0.1628], ["Si", 0.125, 0.125, 0.1221], ["Si", 0.375, 0.375, 0.1221], ["Si", 0.125, 0.625, 0.1221], ["Si", 0.375, 0.875, 0.1221], ["Si", 0.625, 0.125, 0.1221], ["Si", 0.875, 0.375, 0.1221], ["Si", 0.625, 0.625, 0.1221], ["Si", 0.875, 0.875, 0.1221], ["Si", 0.0018, 0.9983, 0.08], ["Si", 0.254, 0.2459, 0.0817], ["Si", 0.9978, 0.5048, 0.0829], ["Si", 0.2501, 0.7514, 0.0803], ["Si", 0.5045, 0.994, 0.0824], ["Si", 0.7454, 0.2539, 0.0819], ["Si", 0.4989, 0.5015, 0.0799], ["Si", 0.7496, 0.753, 0.0794], ["Si", 0.1219, 0.3737, 0.0456], ["Si", 0.3849, 0.1194, 0.0425], ["Si", 0.1361, 0.8831, 0.0371], ["Si", 0.3712, 0.623, 0.0386], ["Si", 0.6266, 0.3807, 0.0385], ["Si", 0.8668, 0.1234, 0.0428], ["Si", 0.6211, 0.8743, 0.0372], ["Si", 0.8872, 0.6373, 0.0397], ["Si", 0.9774, 0.27, 0.0076], ["Si", 0.2843, 0.9928, 0.9953], ["Si", 0.0391, 0.7352, 0.9965], ["Si", 0.2256, 0.5018, 0.0019], ["Si", 0.5206, 0.2263, 0.0014], ["Si", 0.7311, 0.0211, 0.9983], ["Si", 0.4743, 0.7657, 0.9962], ["Si", 0.778, 0.4943, 0.002], ["O", 0.0199, 0.1729, 0.6864], ["O", 0.4234, 0.2968, 0.7633], ["O", 0.6306, 0.6263, 0.4229], ["Hf", 0.6314, 0.6723, 0.7444], ["O", 0.5645, 0.0718, 0.7535], ["Sr", 0.0066, 0.028, 0.9333], ["O", 0.8793, 0.3638, 0.8475], ["O", 0.8778, 0.3671, 0.4242], ["O", 0.2579, 0.4314, 0.96], ["O", 0.7112, 0.4618, 0.5844], ["Hf", 0.2539, 0.2684, 0.7749], ["O", 0.4341, 0.5588, 0.8866], ["O", 0.0077, 0.7926, 0.9532], ["O", 0.6365, 0.3818, 0.8999], ["O", 0.9468, 0.7053, 0.677], ["Hf", 0.0934, 0.7359, 0.6421], ["O", 0.3621, 0.4325, 0.5792], ["O", 0.1819, 0.7756, 0.5838], ["O", 0.5006, 0.2105, 0.6195], ["O", 0.9284, 0.7711, 0.8419], ["O", 0.1342, 0.5556, 0.6193], ["O", 0.2049, 0.0985, 0.7572], ["O", 0.1168, 0.2958, 0.8958], ["Hf", 0.023, 0.153, 0.7451], ["O", 0.7949, 0.9657, 0.9589], ["O", 0.596, 0.5852, 0.6932], ["O", 0.7249, 0.2002, 0.4509], ["Sr", 0.2042, 0.8863, 0.7282], ["Sr", 0.459, 0.3848, 0.8421], ["Sr", 0.8606, 0.9186, 0.6756], ["Hf", 0.4088, 0.1945, 0.5693], ["Sr", 0.5418, 0.4937, 0.5326], ["O", 0.2897, 0.2952, 0.4439], ["Sr", 0.7503, 0.2328, 0.5762], ["O", 0.6584, 0.3052, 0.6874], ["Hf", 0.0109, 0.8582, 0.5532], ["O", 0.3751, 0.8722, 0.4224], ["O", 0.2457, 0.7393, 0.8536], ["Sr", 0.0732, 0.1228, 0.5], ["Sr", 0.9368, 0.5085, 0.5276], ["O", 0.4873, 0.4685, 0.4575], ["O", 0.2439, 0.3738, 0.8232], ["O", 0.1606, 0.5159, 0.5378], ["O", 0.6727, 0.6573, 0.8804], ["Sr", 0.5342, 0.4235, 0.6329], ["Sr", 0.2432, 0.6246, 0.9164], ["Sr", 0.7987, 0.5668, 0.8278], ["Hf", 0.0888, 0.6802, 0.8327], ["Hf", 0.8565, 0.183, 0.8331], ["O", 0.1304, 0.3351, 0.7389], ["Sr", 0.8064, 0.7704, 0.9235], ["O", 0.934, 0.724, 0.5258], ["O", 0.4428, 0.7414, 0.7316], ["O", 0.0315, 0.5279, 0.8027], ["Hf", 0.3803, 0.6167, 0.6863], ["O", 0.8629, 0.1363, 0.8881], ["O", 0.1336, 0.9134, 0.512], ["Hf", 0.2632, 0.2559, 0.9315], ["O", 0.0745, 0.7694, 0.7779], ["O", 0.5454, 0.2564, 0.5346], ["O", 0.3894, 0.6677, 0.6295], ["Hf", 0.8358, 0.262, 0.6831], ["O", 0.8149, 0.703, 0.7623], ["O", 0.7887, 0.794, 0.4466], ["Hf", 0.2786, 0.6092, 0.578], ["O", 0.2176, 0.2338, 0.6122], ["O", 0.3748, 0.8755, 0.9814], ["O", 0.9682, 0.9702, 0.7422], ["Hf", 0.0727, 0.3871, 0.8444], ["Sr", 0.7934, 0.5768, 0.6461], ["Sr", 0.3554, 0.9024, 0.6208], ["O", 0.8482, 0.2256, 0.7442], ["O", 0.2288, 0.7128, 0.4495], ["Sr", 0.4738, 0.7568, 0.8458], ["O", 0.6145, 0.5423, 0.7856], ["Sr", 0.2548, 0.5024, 0.4714], ["O", 0.8773, 0.38, 0.9938], ["O", 0.204, 0.6651, 0.6951], ["O", 0.6304, 0.13, 0.9835], ["Sr", 0.0469, 0.0848, 0.6206], ["O", 0.0684, 0.5484, 0.878], ["O", 0.5251, 0.6921, 0.9577], ["O", 0.0246, 0.5289, 0.4543], ["O", 0.392, 0.6636, 0.5347], ["O", 0.3654, 0.4389, 0.6828], ["O", 0.5937, 0.8379, 0.7833], ["Sr", 0.1501, 0.3783, 0.6667], ["O", 0.9131, 0.0133, 0.5418], ["Sr", 0.3431, 0.8638, 0.5059], ["O", 0.9607, 0.9928, 0.4479], ["Sr", 0.4999, 0.2337, 0.4641], ["O", 0.7502, 0.5496, 0.9575], ["Hf", 0.1728, 0.3474, 0.5664], ["O", 0.2584, 0.2419, 0.5292], ["O", 0.2393, 0.0739, 0.9564], ["Sr", 0.4486, 0.2017, 0.6904], ["Sr", 0.641, 0.3204, 0.7591], ["O", 0.4106, 0.9798, 0.6869], ["O", 0.8295, 0.1435, 0.6372], ["O", 0.9997, 0.3001, 0.555], ["O", 0.9155, 0.4227, 0.6766], ["Hf", 0.6306, 0.0131, 0.8077], ["Hf", 0.9074, 0.8469, 0.7842], ["O", 0.027, 0.218, 0.966], ["Sr", 0.8752, 0.3444, 0.92], ["O", 0.962, 0.8495, 0.6124], ["Hf", 0.5276, 0.9138, 0.7249], ["O", 0.3726, 0.2363, 0.8879], ["O", 0.1354, 0.6188, 0.9869], ["Sr", 0.0187, 0.5706, 0.732], ["O", 0.8168, 0.9966, 0.8107], ["O", 0.5331, 0.0105, 0.4549], ["O", 0.1587, 0.9012, 0.6589], ["O", 0.1286, 0.1302, 0.421], ["O", 0.0296, 0.2127, 0.808], ["O", 0.5484, 0.9711, 0.857], ["Hf", 0.5882, 0.5476, 0.9174], ["O", 0.6726, 0.8401, 0.7024], ["Sr", 0.7601, 0.9898, 0.4785], ["Sr", 0.0118, 0.7683, 0.4591], ["Sr", 0.5751, 0.1546, 0.9044], ["O", 0.67, 0.1955, 0.8236], ["O", 0.4413, 0.2593, 0.9626], ["O", 0.3979, 0.0176, 0.5609]]}, "structure_after_r2scan": {"lattice_angstrom": [[10.88, 0.0, 0.0], [0.0, 10.88, 0.0], [0.0, 0.0, 33.414]], "sites_fractional": [["Si", 0.0192, 0.0316, 0.4032], ["Si", 0.2321, 0.2345, 0.4055], ["Si", 0.9795, 0.4783, 0.4086], ["Si", 0.2764, 0.7692, 0.404], ["Si", 0.486, 0.9741, 0.4079], ["Si", 0.7782, 0.2662, 0.4092], ["Si", 0.5295, 0.5198, 0.4112], ["Si", 0.7303, 0.7322, 0.4065], ["Si", 0.1238, 0.3768, 0.3665], ["Si", 0.3793, 0.1238, 0.3678], ["Si", 0.1266, 0.8771, 0.3662], ["Si", 0.3828, 0.6205, 0.3675], ["Si", 0.6299, 0.3741, 0.3693], ["Si", 0.8765, 0.132, 0.3639], ["Si", 0.6257, 0.8727, 0.3657], ["Si", 0.8746, 0.6224, 0.3674], ["Si", 0.0022, 0.2541, 0.3241], ["Si", 0.2526, 0.0019, 0.3255], ["Si", 0.9996, 0.7493, 0.3264], ["Si", 0.2514, 0.501, 0.3264], ["Si", 0.5024, 0.2516, 0.327], ["Si", 0.7502, 0.0007, 0.3258], ["Si", 0.5006, 0.7489, 0.325], ["Si", 0.75, 0.4991, 0.326], ["Si", 0.125, 0.125, 0.2849], ["Si", 0.375, 0.375, 0.2849], ["Si", 0.125, 0.625, 0.2849], ["Si", 0.375, 0.875, 0.2849], ["Si", 0.625, 0.125, 0.2849], ["Si", 0.875, 0.375, 0.2849], ["Si", 0.625, 0.625, 0.2849], ["Si", 0.875, 0.875, 0.2849], ["Si", 0.0, 0.0, 0.2442], ["Si", 0.25, 0.25, 0.2442], ["Si", 0.0, 0.5, 0.2442], ["Si", 0.25, 0.75, 0.2442], ["Si", 0.5, 0.0, 0.2442], ["Si", 0.75, 0.25, 0.2442], ["Si", 0.5, 0.5, 0.2442], ["Si", 0.75, 0.75, 0.2442], ["Si", 0.125, 0.375, 0.2035], ["Si", 0.375, 0.125, 0.2035], ["Si", 0.125, 0.875, 0.2035], ["Si", 0.375, 0.625, 0.2035], ["Si", 0.625, 0.375, 0.2035], ["Si", 0.875, 0.125, 0.2035], ["Si", 0.625, 0.875, 0.2035], ["Si", 0.875, 0.625, 0.2035], ["Si", 0.0, 0.25, 0.1628], ["Si", 0.25, 0.0, 0.1628], ["Si", 0.0, 0.75, 0.1628], ["Si", 0.25, 0.5, 0.1628], ["Si", 0.5, 0.25, 0.1628], ["Si", 0.75, 0.0, 0.1628], ["Si", 0.5, 0.75, 0.1628], ["Si", 0.75, 0.5, 0.1628], ["Si", 0.125, 0.125, 0.1221], ["Si", 0.375, 0.375, 0.1221], ["Si", 0.125, 0.625, 0.1221], ["Si", 0.375, 0.875, 0.1221], ["Si", 0.625, 0.125, 0.1221], ["Si", 0.875, 0.375, 0.1221], ["Si", 0.625, 0.625, 0.1221], ["Si", 0.875, 0.875, 0.1221], ["Si", 0.0012, 0.9977, 0.08], ["Si", 0.2527, 0.2464, 0.0819], ["Si", 0.9978, 0.5038, 0.083], ["Si", 0.2499, 0.7507, 0.08], ["Si", 0.5023, 0.9953, 0.0824], ["Si", 0.7456, 0.2527, 0.0822], ["Si", 0.4975, 0.5023, 0.0801], ["Si", 0.7488, 0.7527, 0.0797], ["Si", 0.1209, 0.3724, 0.0453], ["Si", 0.3784, 0.1176, 0.0425], ["Si", 0.1323, 0.8802, 0.0368], ["Si", 0.3696, 0.6217, 0.0377], ["Si", 0.6218, 0.3765, 0.0396], ["Si", 0.8661, 0.1222, 0.0428], ["Si", 0.6187, 0.874, 0.0377], ["Si", 0.8817, 0.6321, 0.0399], ["Si", 0.9783, 0.2664, 0.007], ["Si", 0.2806, 0.9885, 0.9952], ["Si", 0.031, 0.7322, 0.9972], ["Si", 0.2205, 0.503, 0.0013], ["Si", 0.5123, 0.2268, 0.002], ["Si", 0.7241, 0.0253, 0.9992], ["Si", 0.4736, 0.7657, 0.9961], ["Si", 0.7738, 0.4839, 0.0034], ["O", 0.9816, 0.149, 0.6844], ["O", 0.4013, 0.2887, 0.7603], ["O", 0.629, 0.6286, 0.4211], ["Hf", 0.6272, 0.6586, 0.7427], ["O", 0.5508, 0.0618, 0.7548], ["Sr", 0.9936, 0.02, 0.9338], ["O", 0.8733, 0.3613, 0.8471], ["O", 0.879, 0.3725, 0.4225], ["O", 0.2513, 0.432, 0.9594], ["O", 0.7002, 0.4564, 0.5824], ["Hf", 0.2314, 0.2645, 0.7729], ["O", 0.4266, 0.5534, 0.8869], ["O", 0.9876, 0.7893, 0.9548], ["O", 0.6286, 0.3757, 0.8976], ["O", 0.9435, 0.7038, 0.6746], ["Hf", 0.0883, 0.7365, 0.6389], ["O", 0.3529, 0.4293, 0.5766], ["O", 0.1828, 0.7798, 0.5804], ["O", 0.4414, 0.1769, 0.6187], ["O", 0.924, 0.7668, 0.8389], ["O", 0.1235, 0.5628, 0.6142], ["O", 0.1889, 0.0959, 0.7521], ["O", 0.1115, 0.2994, 0.8955], ["Hf", 0.0023, 0.1469, 0.7428], ["O", 0.7833, 0.9729, 0.9586], ["O", 0.5949, 0.5754, 0.6905], ["O", 0.7288, 0.2037, 0.4497], ["Sr", 0.1936, 0.8835, 0.7253], ["Sr", 0.4469, 0.3775, 0.8414], ["Sr", 0.8591, 0.9123, 0.675], ["Hf", 0.4232, 0.161, 0.5614], ["Sr", 0.5387, 0.4891, 0.5319], ["O", 0.283, 0.2906, 0.4467], ["Sr", 0.7838, 0.2439, 0.5632], ["O", 0.6353, 0.2762, 0.6853], ["Hf", 0.0159, 0.8569, 0.5501], ["O", 0.3756, 0.8751, 0.4188], ["O", 0.2421, 0.7327, 0.8509], ["Sr", 0.0774, 0.1203, 0.4961], ["Sr", 0.9459, 0.5116, 0.5191], ["O", 0.4878, 0.4666, 0.4547], ["O", 0.2341, 0.37, 0.8216], ["O", 0.1599, 0.5118, 0.5345], ["O", 0.6683, 0.6496, 0.8824], ["Sr", 0.5249, 0.3868, 0.63], ["Sr", 0.2332, 0.621, 0.9147], ["Sr", 0.7913, 0.5631, 0.8285], ["Hf", 0.0834, 0.6773, 0.83], ["Hf", 0.8491, 0.181, 0.8324], ["O", 0.112, 0.3298, 0.7351], ["Sr", 0.7697, 0.7613, 0.9376], ["O", 0.9349, 0.7285, 0.5214], ["O", 0.4441, 0.7259, 0.7313], ["O", 0.0265, 0.5238, 0.8009], ["Hf", 0.381, 0.6121, 0.6825], ["O", 0.8587, 0.1362, 0.8876], ["O", 0.1356, 0.9094, 0.5075], ["Hf", 0.254, 0.253, 0.9325], ["O", 0.0653, 0.7642, 0.7748], ["O", 0.5581, 0.2458, 0.5323], ["O", 0.3856, 0.6675, 0.6258], ["Hf", 0.8178, 0.2576, 0.6791], ["O", 0.8096, 0.6936, 0.76], ["O", 0.7861, 0.7949, 0.4456], ["Hf", 0.2733, 0.6082, 0.5748], ["O", 0.1532, 0.2592, 0.6145], ["O", 0.374, 0.874, 0.9806], ["O", 0.9558, 0.9631, 0.7412], ["Hf", 0.0651, 0.3861, 0.844], ["Sr", 0.782, 0.5793, 0.6409], ["Sr", 0.3554, 0.9033, 0.6197], ["O", 0.8331, 0.227, 0.7427], ["O", 0.2294, 0.7168, 0.4463], ["Sr", 0.4706, 0.7525, 0.8467], ["O", 0.6116, 0.5296, 0.7836], ["Sr", 0.2601, 0.511, 0.4692], ["O", 0.8761, 0.3742, 0.9933], ["O", 0.2029, 0.6615, 0.6906], ["O", 0.6223, 0.1318, 0.9841], ["Sr", 0.0282, 0.0843, 0.6171], ["O", 0.062, 0.5484, 0.8761], ["O", 0.5331, 0.6979, 0.9573], ["O", 0.0311, 0.5353, 0.4501], ["O", 0.383, 0.6513, 0.529], ["O", 0.3593, 0.4369, 0.678], ["O", 0.5943, 0.8294, 0.7832], ["Sr", 0.1333, 0.4003, 0.6649], ["O", 0.9235, 0.0177, 0.5414], ["Sr", 0.3463, 0.8537, 0.5006], ["O", 0.9559, 0.9944, 0.445], ["Sr", 0.505, 0.2356, 0.4599], ["O", 0.7373, 0.534, 0.9589], ["Hf", 0.1742, 0.3408, 0.5635], ["O", 0.2621, 0.2072, 0.5349], ["O", 0.2352, 0.0678, 0.956], ["Sr", 0.4176, 0.1835, 0.6924], ["Sr", 0.6231, 0.3072, 0.7568], ["O", 0.3981, 0.9602, 0.6892], ["O", 0.8174, 0.1674, 0.6272], ["O", 0.0045, 0.3029, 0.5409], ["O", 0.8917, 0.4213, 0.6746], ["Hf", 0.6252, 0.008, 0.808], ["Hf", 0.8974, 0.8397, 0.7832], ["O", 0.0294, 0.2153, 0.9652], ["Sr", 0.872, 0.3418, 0.9196], ["O", 0.9553, 0.8419, 0.6087], ["Hf", 0.523, 0.9016, 0.7261], ["O", 0.363, 0.231, 0.8886], ["O", 0.1295, 0.6189, 0.9857], ["Sr", 0.0032, 0.5708, 0.7311], ["O", 0.8117, 0.9943, 0.8094], ["O", 0.5353, 0.0133, 0.4517], ["O", 0.151, 0.9038, 0.6553], ["O", 0.1278, 0.1295, 0.4184], ["O", 0.0212, 0.2094, 0.8061], ["O", 0.543, 0.9664, 0.8571], ["Hf", 0.5805, 0.5375, 0.9174], ["O", 0.6667, 0.837, 0.7002], ["Sr", 0.7567, 0.9897, 0.4771], ["Sr", 0.0123, 0.7739, 0.4553], ["Sr", 0.5673, 0.1502, 0.9046], ["O", 0.6619, 0.1903, 0.8231], ["O", 0.4336, 0.2619, 0.9631], ["O", 0.4252, 0.986, 0.5545]]}, "definitions": "The barrier for holes is the channel's valence edge less the insulator's, and that for electrons is the insulator's conduction edge less the channel's. By our own rule, the glass's valence edge passes over one filled level for every 20 anions, which in oxides usually puts it 0.2 to 0.7 eV under the highest, and with nitrogen can put it further. Its conduction edge passes over up to as many empty levels that are spread over fewer than ten atoms.", "run_times": ["r²SCAN and HSE06 on the channel's crystal in our DFT code (8 atoms): 26 s on 16 vCPUs (Intel Xeon).", "melt, quench and vibrations of the glass with PET-MAD, 6 runs (101 atoms): 1,459 to 1,551 s each on 4 vCPUs (AMD EPYC).", "r²SCAN relaxation of the glass in our DFT code, 6 runs (101 atoms): 190 to 636 s each on 16 vCPUs (AMD EPYC, Intel Xeon).", "levels of the glass in our DFT code, once with HSE06 and twice with dielectric-dependent PBE0, 6 runs (101 atoms): 449 to 887 s each on 16 vCPUs (AMD EPYC, Intel Xeon).", "melt and quench of the insulator on the channel with PET-MAD, 10 runs (212 atoms): 566 to 1,265 s each on 16 vCPUs (AMD EPYC, Intel Xeon).", "r²SCAN relaxation of the stack in our DFT code, 10 runs (212 atoms): 195 to 474 s each on 16 vCPUs (AMD EPYC, Intel Xeon)."]}